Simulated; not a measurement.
{"formula": "Sr5Ta4O15", "space_group": "P-3c1", "property": "electric field gradients and quadrupole couplings", "method": {"name": "r²SCAN", "program": "dft", "known_error": "In our tests on 74 crystals, 83 quadrupole couplings of various elements lay typically 10% from the measured ones, and within 25% four times in five, though small ones can be far off."}, "notes": ["The gradients are for atoms at rest. Vzz is the tensor's principal value of largest size. A coupling is the size of eQVzz/h, for the isotope's tabulated quadrupole moment Q (Stone, IAEA, INDC(NDS)-0833, 2021). A site's number counts its element's sites in the structure's order.", "Spin–orbit coupling is left out, which can move the gradients at and beside Ta. In our tests it moved some heavy elements' by next to nothing, and Bi's in Bi₂Se₃ by over half.", "The remaining notes are on the crystal's structure and ground state.", "In a wide-gap oxide of Ti, V, Nb, Ta, Mo or W, the gap in r²SCAN is typically 0 to 15% below the measured edge of absorption, by our tests."], "caution": "The crystal's structure or ground state is in some doubt; see the notes after the results.", "structure": {"cell": {"a": 5.661, "c": 23.057}, "sites": [["Sr", "2a", 0, 0, 0.25], ["Sr", "4d", "1/3", "2/3", 0.0281], ["Sr", "4d", "1/3", "2/3", 0.3601], ["Ta", "4c", 0, 0, 0.0921], ["Ta", "4d", "1/3", "2/3", 0.1978], ["O", "6f", 0.4594, 0, 0.25], ["O", "12g", 0.1012, 0.3317, 0.4439], ["O", "12g", 0.1209, 0.3304, 0.6546]], "relaxed_in": "r²SCAN", "starting_structure": "a calculated one from the Materials Project"}, "values": {"sites": {"Sr1": {"Vzz_1e21_V_per_m2": -0.3, "asymmetry": 0.0, "isotope": "87Sr", "quadrupole_coupling_size_MHz": 2.21, "highest_NQR_line_MHz": 0.369}, "Sr2": {"Vzz_1e21_V_per_m2": 2.24, "asymmetry": 0.0, "isotope": "87Sr", "quadrupole_coupling_size_MHz": 16.5, "highest_NQR_line_MHz": 2.76}, "Sr3": {"Vzz_1e21_V_per_m2": -0.075, "asymmetry": 0.0, "isotope": "87Sr", "quadrupole_coupling_size_MHz": 0.553, "highest_NQR_line_MHz": 0.092}, "Ta1": {"Vzz_1e21_V_per_m2": 22.1, "asymmetry": 0.0, "isotope": "181Ta", "quadrupole_coupling_size_MHz": 1695, "highest_NQR_line_MHz": 363}, "Ta2": {"Vzz_1e21_V_per_m2": 11.7, "asymmetry": 0.0, "isotope": "181Ta", "quadrupole_coupling_size_MHz": 895, "highest_NQR_line_MHz": 192}, "O1": {"Vzz_1e21_V_per_m2": 2.37, "asymmetry": 0.15, "Vzz_axis": "at 18° to its shortest bond (to Ta)", "isotope": "17O", "quadrupole_coupling_size_MHz": 1.47, "highest_NQR_line_MHz": 0.439}, "O2": {"Vzz_1e21_V_per_m2": -1.25, "asymmetry": 0.52, "Vzz_axis": "at 33° to its shortest bond (to Ta)", "isotope": "17O", "quadrupole_coupling_size_MHz": 0.772, "highest_NQR_line_MHz": 0.221}, "O3": {"Vzz_1e21_V_per_m2": 1.81, "asymmetry": 0.55, "Vzz_axis": "at 14° to its shortest bond (to Ta)", "isotope": "17O", "quadrupole_coupling_size_MHz": 1.12, "highest_NQR_line_MHz": 0.32}}}, "ground_state": {"method": "r²SCAN", "program": "dft", "energy_above_hull_meV_per_atom": 0, "magnetic_order": "none"}, "notes_on_the_results": {"notes": ["By Löwdin's projections, O1's p orbital along the axis of Vzz holds 1.63 electrons, and the two across it 1.69 each on average; O2's p orbital along the axis of Vzz holds 1.64 electrons, and the two across it 1.63 each on average; O3's p orbital along the axis of Vzz holds 1.63 electrons, and the two across it 1.68 each on average. These counts move charge from anions to cations, so they compare only between sites with like neighbours, and to about 0.03 electron. In our tests an imbalance of under 0.2 electron followed the gradient poorly.", "The remaining notes are on the crystal's structure and ground state.", "Learned potentials relaxed some other structures of this formula and put them higher, and DFT didn't calculate them, so one may still be lower."]}, "run_times": {"this_property": ["r²SCAN single point with electric field gradients (48 atoms, 98 k-points): 15 s on 16 vCPUs (AMD EPYC).", "r²SCAN single point (48 atoms, 98 k-points): 27 s on 16 vCPUs (AMD EPYC).", "Together these used 11 vCPU-minutes."]}}